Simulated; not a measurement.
{"formula": "Ag6AuSb", "space_group": "P4/mmm", "property": "plasma frequency and Fermi velocity", "method": {"name": "r²SCAN", "program": "The DFT code and BoltzTraP2 26.3.1", "known_error": "In our tests on 28 metals, its plasma frequencies missed the measured ones by 13% in the median and were mostly too high, most of all in the magnets Fe and FeSn, at 1.7 and 2.6 times the measured."}, "notes": ["BoltzTraP2 interpolated the bands from 336 irreducible k-points. The sums over the Fermi surface are at 300 K, without spin–orbit coupling. The plasma frequency is Drude's, unscreened. All electrons are taken to have one mean free path λ, which isn't calculated. Correlations that make electrons heavier are left out."], "values": {"plasma_frequency_eV": 6.31, "rms_fermi_velocity_1e5_m_per_s": 9.85, "resistivity_times_mean_free_path_1e-16_ohm_m2": 12.9, "lowest_plasma_frequency_eV": 6.03, "highest_plasma_frequency_eV": 6.83, "resistivity_times_mean_free_path_along_best_axis_1e-16_ohm_m2": 11.4, "resistivity_times_mean_free_path_along_worst_axis_1e-16_ohm_m2": 13.8}, "structure": {"cell": {"a": 5.863, "c": 4.263}, "sites": [["Ag", "2e", 0, 0.5, 0.5], ["Ag", "4j", 0.2433, 0.2433, 0], ["Au", "1b", 0, 0, 0.5], ["Sb", "1d", 0.5, 0.5, 0.5]], "relaxed_in": "r²SCAN", "starting_structure": "a calculated one from the Alexandria database"}, "ground_state": {"method": "r²SCAN", "program": "dft", "energy_above_hull_meV_per_atom": 45, "magnetic_order": "none"}, "notes_on_the_results": {"notes": ["The plasma frequency is 6.03 eV in the ab plane and 6.83 along c, with a root mean square of 6.31. On their own k-mesh, these sums have 0.29 states per eV and atom at the Fermi level.", "The resistivity times λ is 13.8 × 10⁻¹⁶ Ω m² in the ab plane and 11.4 along c, with a harmonic mean of 12.9."]}, "run_times": {"this_property": ["r²SCAN single point with band energies, 2 runs (8 atoms, 300 k-points): 18 s (bands at 64 k-points) and 24 s (bands at 150 k-points) on 4 vCPUs (AMD EPYC).", "r²SCAN single point with band energies, 3 runs (8 atoms, 300 k-points): from 10 s (bands at 336 k-points) to 14 s (bands at 320 k-points) on 16 vCPUs (AMD EPYC), summing to 36 s.", "BoltzTraP2, band interpolation and Boltzmann transport, 3 runs (8 atoms, 4 bands): from 8 s (64 irreducible k-points) to 9 s (336 irreducible k-points) on 4 vCPUs (AMD EPYC), summing to 25 s.", "Together these used 14 vCPU-minutes."]}}